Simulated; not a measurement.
{"film": "Mo", "face": "Mo(110)", "precursor": "MoO2(acac)2", "co_reactants": ["(CH3)3CNH2"], "abbreviations": {"Hacac": "acetylacetone (enol), C5H8O2", "acac": "acetylacetonate, C5H7O2"}, "about": "A calculated cycle of thermal atomic layer deposition (ALD), in growth on one face of the film itself, so it says nothing of nucleation on another material. Its values are calculated, and use a measurement only where they say so. The precursor and the process may never have been tried, and volatility wasn't calculated. * marks an adsorbed species, (g) a gas and (s) a solid. Formulas show which atoms are joined, and no multiple bonds.", "caveat": "In rev-vdW-DF2's tests of this slab with Cl, CO and an adatom, a finer k-mesh than the energies' moved an energy of adsorption by up to 0.03 eV (1.5%), a wider cell (where the site was the same) by 0.02 eV (0.8%), and more held layers by 0.02 eV (0.9%), where the percentages are of those energies' mean size.", "series": ["Thermal ALD on Mo(110) with (CH3)3CNH2, in which the metal's precursor changes", "Thermal ALD on Mo(110) from MoO2(acac)2, in which the co-reactant changes", "Thermal ALD from MoO2(acac)2 and (CH3)3CNH2, in which the film or its face changes"], "conditions": "MoO2(acac)2 at 10 Pa for 2 s, then (CH3)3CNH2 at 100 Pa for 10 s, each followed by 5 s in vacuum.", "method": {"slab": "The slab was cut from the crystal at rev-vdW-DF2's lattice (a = 3.149 Å), and is 6.7 Å thick, with its lowest 50% of atoms held.", "dft": "Plane-wave PAW DFT in our DFT code. Each adsorbed fragment and each step was calculated alone on a slab about 11 to 14 Å wide. Learned potentials proposed poses and paths, and rev-vdW-DF2 gave the structures and the adsorbates' harmonic vibrations. r²SCAN+rVV10, optB88-vdW and RPBE are single points on those. optB88-vdW is close kin to rev-vdW-DF2, so their agreement shows little. RPBE has no dispersion, and can leave a molecule unbound on those structures, which acts as a false barrier to its landing, so its kinetics means little for bulky precursors.", "network": "The steps were listed by rule: the loss of each ligand, the scissions of small fragments, chosen transfers of H and of ligands, and the ways to volatile products. A step outside that list may be faster. A metal complex or silane that any of our cycles doses is taken only in the pose in which it lands, even where a step makes it on the face. Some have a form that is lower by 0.2 to about 2 eV, so such a step can be far too slow. A larger ligand breaks down only by the one or two routes that a rough search with the learned potential PET-MAD found easiest, and takes H in one order. That choice matters: for one Ru precursor, adding other cycles' carbon fragments cut the growth 7 to 600 times, and the precursor's own deposition thousands of times.", "rates": "Harmonic transition-state theory, on the adsorbates' own modes less a saddle's lowest, with those under 50 cm⁻¹ raised to that, and ideal gases with their full entropy. There's no tunnelling, and equivalent paths count once. Diffusion and a molecule's landing in its adsorbed state are assumed to have no barrier. An atom joins or leaves a solid, with no barrier, as a bare adatom. On a flat face a lone one usually lies well above the solid, so the last ligand may leave more easily at a real step or island. A metal atom can also do so with one of the face's O, as at a kink, and in a further run with one halogen. Either can give etching, which may or may not be real. Where DFT's layers of a compound film's own elements, or of Al or Zn, gather into islands, atoms also pass straight between those and the solids, which can speed etching as well as growth, though a step's values are a lone adatom's. Other atoms first have to leave theirs.", "simulation": "Our own mean-field rate equations, with 15 sites a nm² and nothing fitted to measurements, ran from the clean face for up to 100 cycles. Residues can go on building up for thousands, so even a growth that isn't marked as still changing may later fall, or stop. By-products never return, one with a metal, Si or B but no C or H leaves no faster than its vapour pressure in that functional allows (where it isn't also a reactant, and the calculated solids and 100 Pa of O2 can make it up; RPBE's is often many powers of ten above the others', and can give false etching), and the face keeps its structure. In a cycle, residues stay on top and block the face, and a solid that their chemical potentials favour is only noted. The precursor was also run by itself, on the steps that all its cycles on this face share, and once more with its metal's carbides, nitrides, oxides and phosphides free to grow and one atomic layer of the film within reach. Any carbon of its own can also become graphite, with no barrier, in a third such run, and in no other. In those three its own O, and its N except on a nitride, are crowded as its other fragments are. No other solid has a surface of its own, so the model can miss the growth of an oxide that ends a real window. The cycles ended sooner only where they repeated exactly, or were very slow to integrate. Any others are marked as still changing if their deposit varied by over 5% plus 0.005 atoms a nm² in the last 30, unless they swing. A swing's mean can depend on the time steps. Bare foreign adatoms that are under 1e-20 a site name no solid, unless the face also holds islands of them, or bare carbon chains.", "crowding": "A fragment's binding weakens as in DFT's layers of it, or of one with the same two or more atoms other than H, and steeply beyond the densest, which a small cell can make too sharp for a large ligand. Any other, and NH3, is raised by the layer's spreading pressure times its van der Waals footprint, and if it's volatile by at most its binding. Any attraction in DFT's layers is left out, unless single atoms gather into islands. A gas with a calculated vapour pressure counts as volatile above 1e-4 Pa, a sharp switch that can itself start or stop the growth. Only this cycle's own layers lend their curves, so another cycle on this face may crowd the same fragment differently. A molecule that may lie on top of the layer takes almost no room, so one that evaporates slowly can pile up past a layer. A metal complex's saddle is raised as its reactants are, and any other by the mean of its two sides. There are no hydrogen bonds between unlike species, so NH3 and H2O are hindered too much. In 5678 of our rev-vdW-DF2 calculations of a fragment or a saddle in a layer of another, made after this rule was chosen, the mean rise was 0.52 eV, and 0.80 eV by this rule, whose mean error was 0.50 eV (77% of the rises' mean size). 40% of those layers were of O, CO, Cl or F, and 75% on pure metals. A full layer can jam, since a step's products need their whole size in it, which can give a false lack of growth. Growth can be very sensitive to those sizes: making one residue 7% smaller cut one cycle's a hundredfold, and giving fragments that differ only in H their own sizes, in place of one, moved some onsets by over 200 K, in several functionals alike. The model also assumes that H crowds only H, that bare metal atoms crowd only each other, that a co-reactant's own O, N, halogen, Si, B, Al or Zn species crowd only each other (but for O beside a halide or oxide precursor), and that all the rest crowd each other. In DFT's layers those groups do crowd each other. The assumption stands in for a real layer's defects and for reactions on top of it, so the groups' amounts can add up to more than a real face holds. One further run has a single group. Where a layer was calculated in two cells, and its lone fragment binds more strongly in the wider one than in the narrower, that gain is left out, as is any smaller repulsion."}, "checks_against_measurements": ["This model missed our pass mark against published processes (70% of each outcome right, and temperatures within 50 K, better than guessing their median and 75% in order). So did an earlier version, whose cases guided its changes. It ran at its own doses, on flat faces, and is fitted to no case, but wasn't built blind to any. Growth counted, self-limited or not, at any temperature that the paper tried, unless one foreign solid stayed favoured. The figures are rev-vdW-DF2's. Its new cases are too few for a pass. Of 6 processes that grew the metal, it grew it in 3, but all of those are just old cases with one more dose. In 6 that grew an oxide or a nitride, it grew no metal, but nothing else either. For 7 precursors, its temperatures of decomposition were a mean 219 K from the published ones (42% of the absolute temperature; +162 K with its sign), or 120 K (23%; +40 K) if their carbon can become graphite, against 85 K for guessing their median. Many of the published ones are only upper bounds, and one is disputed. On the old cases, which are no test of the changes, it grew the metal in 19 of the 24 that did (RPBE in 4, and rev-vdW-DF2 in 2 if every adsorbate crowds every other), and wrongly in 3 of the 11 that didn't. It was off by 78 K (16%; +58 K) in 18 lowest reported temperatures of growth, against 47 K for guessing, and by 267 K (50%; +255 K) in 8 of decomposition, or 126 K (24%; +37 K) with graphite, against 86 K. Temperatures outside 50 to 650 °C count as those ends, and without graphite 9 of the 15 precursors didn't decompose below 650 °C. Most of the processes that grew the metal burn the ligands of Ru, Rh or Ir, and none confirms the model's growth from a chloride, or of a silicide or an aluminide.", "Every one was too far uphill in every method, so the methods' spread doesn't show this error. VASP repeated three of them in all but RPBE, and was a further 0.05 to 0.36 eV uphill (2% to 13% of the error). In rev-vdW-DF2, 93 differences between them of over 0.3 eV (5.1 on average) were 15% off, and 95% had the right sign. So rev-vdW-DF2 missed our pass mark (0.5 eV and 15%). For 3 that burn two precursors' ligands, the mean absolute error was 5.53 eV (8.9% of the mean size) in rev-vdW-DF2, 4.46 (7.1%) in r²SCAN+rVV10, 5.67 (9.1%) in optB88-vdW and 4.88 (7.8%) in RPBE. So rev-vdW-DF2 missed our pass mark (the same).", "Against 15 barriers of small molecules on Ru, Rh, Ir and NiAl, derived from measurements (three are those of functionals that match molecular beams, one of them RPBE), the mean absolute error was 0.41 eV (46% of the mean size) in rev-vdW-DF2, 0.50 (55%) in r²SCAN+rVV10, 0.35 (39%) in optB88-vdW and 0.16 (18%) in RPBE. On average rev-vdW-DF2 put the 7 from the gas 0.56 eV (77%) too low, the 5 splittings on the surface 0.29 eV (31%) too low and the 3 recombinations 0.28 eV (22%) too high. In rev-vdW-DF2, 29 differences between them of over 0.2 eV (0.87 on average) were 58% off, and 86% had the right sign. So rev-vdW-DF2 missed our pass mark (0.2 eV and 25%, with differences under 50% off and 85% right in sign). RPBE met it. Trends between faces are barely tested. No measured case had a halogen, a precursor or a large ligand, or was on Mo or a silicide.", "Against 9 binding energies of H, O and small molecules on Ru, Rh and Ir, derived from measurements, the mean absolute error was 0.33 eV (29% of the mean size) in rev-vdW-DF2, 0.49 (43%) in r²SCAN+rVV10, 0.33 (29%) in optB88-vdW and 0.29 (25%) in RPBE. In rev-vdW-DF2, all of them were too strong. RPBE's error is mostly that of NH₃ and two alkanes, which it binds too weakly or not at all. In rev-vdW-DF2, 7 differences between them of over 0.2 eV (0.61 on average) were 25% off, and 100% had the right sign. So rev-vdW-DF2 missed our pass mark (0.2 eV and 25%, with differences under 50% off and 85% right in sign). Trends between faces are barely tested. No measured case had a halogen, a precursor or a large ligand, or was on Mo or a compound."], "this_network": {"fragments": 145, "steps": {"with a saddle": 271, "with no saddle on their lowest proposed path": 2, "with an estimated top": 9}, "layers": 17}, "how_steps_are_given": "Each functional's list is the reaction energy and the barrier (electronic, in eV), and log10 of the rate constant per second at 200, 300 and 400 °C. All are for the bare face, and count from reactants that lie apart, so crowding changes them. A rate is the constant times each reactant's coverage, and a landing's is for one site at its dose's pressure. The bonds and the prefactor are rev-vdW-DF2's, and the prefactor goes with the electronic barrier at 300 °C. The lists of fastest steps rank only scissions, chosen transfers and desorption, and not additions or most other reverse steps, which may be faster.", "cycle": {"simulation": "rev-vdW-DF2's at 400 °C", "outcome": "no growth of Mo, with solid C favoured", "route": "A closed route for one unit of film, which doesn't run at any useful rate. It's pieced together from the commonest steps in any of that simulation's cycles, with a preference for taking up a co-reactant and for ordinary by-products.", "net": {"reaction": "MoO2(acac)2(g) + 15/16 (CH3)3CNH2(g) → Mo(s) + 19/8 CH3CCC(CH3)O(g) + 15/16 CH3CN(g) + 29/8 H2O(g)", "electronic energy, and free energy at 200, 300 and 400 °C with each gas at 1 bar, in eV": {"rev-vdW-DF2": [8.21, 3.52, 2.62, 1.72], "r²SCAN+rVV10": [8.79, 4.1, 3.2, 2.31], "optB88-vdW": [8.45, 3.76, 2.86, 1.97], "RPBE": [6.62, 1.93, 1.03, 0.13]}, "agreement": "The functionals agree on the sign at 300 °C, where they differ by up to 2.17 eV, or 89% of its mean size.", "by_other_methods": {"about": "Enthalpy at 298 K, partly from measurement. The gases and the solid's free atoms are in each method, in Gaussians, with rev-vdW-DF2's vibrations. The atoms condense by their elements' measured enthalpies of sublimation (CRC Handbook, 2000), and a compound forms from its elements in rev-vdW-DF2. It has no spin–orbit coupling, whose lowering of a heavy atom would put deposition further downhill. No rate or simulation uses it. Against the tabulated enthalpies of 12 reductions of gaseous halides and oxides by H₂, the mean absolute error was 0.46 eV (20% of the mean size) in ωB97M-V, 0.55 (23%) in ωB97M(2) and 0.35 (15%) in CCSD(T). So ωB97M-V missed our pass mark (0.5 eV and 15%). On the 26 reactions by which the slabs' methods were checked, the mean absolute error was 0.72 eV (21% of the mean size) in ωB97M-V, 0.85 (25%) in ωB97M(2) and 0.32 (9.4%) in CCSD(T). On the 3 that burn ligands, the mean absolute error was 1.68 eV (2.7% of the mean size) in ωB97M-V, 1.68 (2.7%) in ωB97M(2) and 0.32 (2.1%) in CCSD(T) (on the 1 that gave a value). No scored case had Rh or Ir.", "enthalpy_at_25_°C_eV": {"CCSD(T)": 6.19, "ωB97M-V": 5.95, "ωB97M(2)": 6.8}}}, "doses": [{"dose": "MoO2(acac)2", "sum": "MoO2(acac)2(g) + 15/16 C2* + 15/2 H* → Mo(s) + 19/8 CH3CCC(CH3)O(g) + 29/8 H2O(g)", "steps": [{"step": "MoO2(acac)2(g) → MoO2(acac)2*", "rev-vdW-DF2": [-6.0, 0.0, 3.7, 3.6, 3.6], "r²SCAN+rVV10": [-6.67, 0.0, 3.7, 3.6, 3.6], "optB88-vdW": [-5.95, 0.0, 3.7, 3.6, 3.6], "RPBE": [-2.74, 0.0, 3.7, 3.6, 3.6]}, {"step": "MoO2(acac)2* → MoO2(CH3C(O)CC(CH3)O)(acac)* + H*", "rev-vdW-DF2": [7.8, 8.7, 9.3], "r²SCAN+rVV10": [-1.36, 0.68, 6.9, 7.9, 8.6], "optB88-vdW": [-0.97, 0.68, 6.9, 7.9, 8.7], "RPBE": [0.07, 0.7, 6.6, 7.7, 8.5], "bonds_at_the_saddle": "C–H 1.57 Å", "log10_prefactor": 13.9}, {"step": "MoO2(CH3C(O)CC(CH3)O)(acac)* → MoO2(acac)* + CH3C(O)CC(CH3)O*", "rev-vdW-DF2": [-0.93, 0.7, 6.0, 7.3, 8.3], "r²SCAN+rVV10": [-0.88, 0.92, 3.7, 5.4, 6.6], "optB88-vdW": [-0.82, 0.63, 6.7, 7.9, 8.8], "RPBE": [-1.14, 0.24, 10.9, 11.4, 11.7], "bonds_at_the_saddle": "Mo–O 3.18 Å", "log10_prefactor": 13.5}, {"step": "MoO2(acac)* → MoO(acac)* + O*", "rev-vdW-DF2": [-0.91, 0.22, 10.4, 10.9, 11.3], "r²SCAN+rVV10": [-0.95, 0.3, 9.6, 10.2, 10.7], "optB88-vdW": [-1.0, 0.12, 11.5, 11.8, 12.0], "RPBE": [-1.32, 0.0, 13.0, 13.1, 13.1], "bonds_at_the_saddle": "Mo–O 2.63 Å", "log10_prefactor": 12.9}, {"step": "MoO(acac)* → MoO* + acac*", "rev-vdW-DF2": [0.57, 0.98, 2.5, 4.3, 5.6], "r²SCAN+rVV10": [0.58, 1.04, 1.8, 3.7, 5.1], "optB88-vdW": [0.51, 0.91, 3.1, 4.8, 6.0], "RPBE": [0.62, 1.09, 1.2, 3.3, 4.7], "bonds_at_the_saddle": "Mo–O 2.86 Å", "log10_prefactor": 12.9}, {"step": "acac* → CH3C(O)CC(CH3)O* + H*", "rev-vdW-DF2": [-0.52, 0.48, 9.3, 10.0, 10.5], "r²SCAN+rVV10": [-0.54, 0.42, 10.0, 10.6, 11.0], "optB88-vdW": [-0.47, 0.6, 8.1, 9.0, 9.6], "RPBE": [-0.58, 0.58, 8.3, 9.2, 9.8], "bonds_at_the_saddle": "C–H 1.56 Å", "log10_prefactor": 14.3}, {"step": "CH3C(O)CC(CH3)O* → CH3CCC(CH3)O* + O*", "times": "2", "rev-vdW-DF2": [-1.7, 0.3, 9.8, 10.3, 10.7], "r²SCAN+rVV10": [-1.89, 0.22, 10.7, 11.1, 11.3], "optB88-vdW": [0.32, 9.7, 10.2, 10.6], "RPBE": [-1.64, 0.47, 8.0, 8.9, 9.4], "bonds_at_the_saddle": "C–O 1.88 Å", "log10_prefactor": 13.0}, {"step": "C2* + H* → CHC*", "times": "3/8", "rev-vdW-DF2": [0.15, 1.15, 1.3, 3.4, 4.9], "r²SCAN+rVV10": [0.21, 1.24, 0.4, 2.6, 4.2], "optB88-vdW": [0.14, 1.19, 0.9, 3.0, 4.6], "RPBE": [0.1, 1.15, 1.3, 3.4, 4.9], "bonds_at_the_saddle": "C–H 1.39 Å", "log10_prefactor": 13.5}, {"step": "CHC* + C2* → CHCCC*", "times": "3/8", "rev-vdW-DF2": [0.93, 1.49, -2.6, 0.1, 2.1], "r²SCAN+rVV10": [1.02, 1.63, -4.0, -1.0, 1.1], "optB88-vdW": [0.99, 1.54, -3.1, -0.3, 1.7], "RPBE": [0.98, 1.55, -3.2, -0.3, 1.7], "bonds_at_the_saddle": "C–C 1.91 Å", "log10_prefactor": 13.3}, {"step": "C2* → 2 C*", "times": "3/16", "rev-vdW-DF2": [0.13, 1.78, -5.2, -2.0, 0.3], "r²SCAN+rVV10": [0.1, 1.82, -5.6, -2.3, 0.1], "optB88-vdW": [0.21, 1.78, -5.1, -1.9, 0.4], "RPBE": [0.35, 1.74, -4.7, -1.5, 0.7], "bonds_at_the_saddle": "C–C 2.06 Å", "log10_prefactor": 13.7}, {"step": "MoO* → Mo(s) + O*, as at a kink, with no saddle by assumption", "reaction_energy_eV": {"rev-vdW-DF2": -1.58, "r²SCAN+rVV10": -1.63, "optB88-vdW": -1.51, "RPBE": -1.52}}, {"step": "C* + H* → CH*", "times": "3/8", "rev-vdW-DF2": [0.01, 1.12, 1.5, 3.6, 5.0], "r²SCAN+rVV10": [0.03, 1.21, 0.5, 2.7, 4.3], "optB88-vdW": [-0.04, 1.13, 1.4, 3.5, 4.9], "RPBE": [-0.16, 1.08, 1.9, 3.9, 5.3], "bonds_at_the_saddle": "C–H 1.53 Å", "log10_prefactor": 13.4}, {"step": "CHCCC* + CH* → CHCCCCH*", "times": "3/8", "rev-vdW-DF2": [0.7, 1.23, -0.2, 2.0, 3.7], "r²SCAN+rVV10": [0.81, 1.34, -1.4, 1.1, 2.8], "optB88-vdW": [0.76, 1.28, -0.7, 1.6, 3.3], "RPBE": [0.75, 1.27, -0.7, 1.7, 3.4], "bonds_at_the_saddle": "C–C 1.97 Å", "log10_prefactor": 12.9}, {"step": "CHCCCCH* + H* → CH2CCCCH*", "times": "3/8", "rev-vdW-DF2": [0.5, 1.02, 2.5, 4.3, 5.7], "r²SCAN+rVV10": [0.64, 1.09, 1.7, 3.7, 5.2], "optB88-vdW": [0.39, 1.06, 2.1, 4.1, 5.4], "RPBE": [0.34, 1.03, 2.4, 4.3, 5.6], "bonds_at_the_saddle": "C–H 1.46 Å", "log10_prefactor": 13.3}, {"step": "CH2CCCCH* + H* → CH3CCCCH*", "times": "3/8", "rev-vdW-DF2": [-0.05, 0.58, 6.8, 7.9, 8.7], "r²SCAN+rVV10": [-0.02, 0.63, 6.2, 7.4, 8.3], "optB88-vdW": [-0.07, 0.62, 6.3, 7.5, 8.3], "RPBE": [-0.15, 0.58, 6.7, 7.8, 8.6], "bonds_at_the_saddle": "C–H 1.58 Å", "log10_prefactor": 12.9}, {"step": "CH3CCCCH* + H* → CH3CCCCH2*", "times": "3/8", "rev-vdW-DF2": [0.72, 1.13, 1.3, 3.4, 4.9], "r²SCAN+rVV10": [0.86, 1.2, 0.5, 2.7, 4.3], "optB88-vdW": [0.63, 1.0, 3.1, 4.7], "RPBE": [0.56, 1.12, 1.4, 3.5, 5.0], "bonds_at_the_saddle": "C–H 1.46 Å", "log10_prefactor": 13.3}, {"step": "CH3CCCCH2* + H* → CH3CCCCH3*", "times": "3/8", "rev-vdW-DF2": [0.1, 0.7, 5.5, 6.8, 7.8], "r²SCAN+rVV10": [0.15, 0.77, 4.8, 6.2, 7.2], "optB88-vdW": [0.08, 0.75, 5.0, 6.4, 7.4], "RPBE": [0.01, 0.69, 5.6, 6.9, 7.8], "bonds_at_the_saddle": "C–H 1.60 Å", "log10_prefactor": 13.0}, {"step": "CH3CCCCH3* + O* → CH3CCC(CH3)O*", "times": "3/8", "rev-vdW-DF2": [1.42, 1.65, -4.9, -1.8, 0.4], "r²SCAN+rVV10": [1.5, 1.77, -6.1, -2.8, -0.5], "optB88-vdW": [1.4, 1.62, -4.6, -1.5, 0.6], "RPBE": [1.36, 1.6, -4.3, -1.3, 0.8], "bonds_at_the_saddle": "C–O 1.80 Å", "log10_prefactor": 12.8}, {"step": "CH3CCC(CH3)O* → CH3CCC(CH3)O(g)", "times": "19/8", "rev-vdW-DF2": [4.94, 4.94, -32.3, -23.1, -16.8], "r²SCAN+rVV10": [5.38, 5.38, -37.0, -27.0, -20.0], "optB88-vdW": [4.81, 4.81, -30.8, -22.0, -15.7], "RPBE": [3.3, 3.3, -14.8, -8.7, -4.5], "log10_prefactor": 20.3}, {"step": "H* + O* → OH*", "times": "29/8", "rev-vdW-DF2": [1.12, 1.76, -4.9, -1.6, 0.7], "r²SCAN+rVV10": [1.17, 1.86, -5.9, -2.5, 0.0], "optB88-vdW": [1.12, 1.82, -5.4, -2.1, 0.3], "RPBE": [1.11, 1.74, -4.6, -1.4, 0.8], "bonds_at_the_saddle": "O–H 1.16 Å", "log10_prefactor": 13.9}, {"step": "OH* + H* → H2O*", "times": "29/8", "rev-vdW-DF2": [1.43, 1.81, -5.2, -1.9, 0.5], "r²SCAN+rVV10": [1.58, 1.95, -6.7, -3.1, -0.6], "optB88-vdW": [1.45, 1.86, -5.7, -2.3, 0.1], "RPBE": [1.17, 1.71, -4.2, -1.0, 1.2], "bonds_at_the_saddle": "O–H 1.19 Å", "log10_prefactor": 14.0}, {"step": "H2O* → H2O(g)", "times": "29/8", "rev-vdW-DF2": [0.68, 0.68, 8.4, 9.4, 10.2], "r²SCAN+rVV10": [0.79, 0.79, 7.2, 8.5, 9.3], "optB88-vdW": [0.69, 0.69, 8.3, 9.4, 10.1], "RPBE": [0.29, 0.29, 12.5, 12.9, 13.1], "log10_prefactor": 15.4}]}, {"dose": "(CH3)3CNH2", "sum": "15/16 (CH3)3CNH2(g) → 15/16 CH3CN(g) + 15/16 C2* + 15/2 H*", "steps": [{"step": "(CH3)3CNH2(g) → (CH3)3CNH2*", "times": "15/16", "rev-vdW-DF2": [-1.34, 0.0, 5.0, 4.9, 4.9], "r²SCAN+rVV10": [-1.49, 0.0, 5.0, 4.9, 4.9], "optB88-vdW": [-1.4, 0.0, 5.0, 4.9, 4.9], "RPBE": [-0.36, 0.0, 4.2, 3.8, 3.5]}, {"step": "(CH3)3CNH2* → (CH3)3CNH* + H*", "times": "15/16", "rev-vdW-DF2": [-0.88, 0.67, 7.3, 8.3, 8.9], "r²SCAN+rVV10": [-0.97, 0.68, 7.2, 8.2, 8.9], "optB88-vdW": [-0.83, 0.75, 6.5, 7.6, 8.4], "RPBE": [-0.57, 0.92, 4.7, 6.1, 7.1], "bonds_at_the_saddle": "N–H 1.34 Å", "log10_prefactor": 14.2}, {"step": "(CH3)3CNH* → (CH3)3CN* + H*", "times": "15/16", "rev-vdW-DF2": [-1.12, 0.32, 11.5, 11.9, 12.1], "r²SCAN+rVV10": [-1.22, 0.32, 11.5, 11.9, 12.1], "optB88-vdW": [-1.13, 0.36, 11.1, 11.5, 11.8], "RPBE": [-1.04, 0.35, 11.2, 11.6, 11.9], "bonds_at_the_saddle": "N–H 1.27 Å", "log10_prefactor": 14.6}, {"step": "(CH3)3CN* → CH3C(CH2)(CH3)N* + H*", "times": "15/16", "rev-vdW-DF2": [-0.26, 0.86, 5.0, 6.4, 7.3], "r²SCAN+rVV10": [-0.32, 0.9, 4.6, 6.0, 7.0], "optB88-vdW": [-0.15, 0.95, 4.1, 5.6, 6.7], "RPBE": [-0.01, 1.01, 3.5, 5.1, 6.2], "bonds_at_the_saddle": "C–H 1.56 Å", "log10_prefactor": 14.0}, {"step": "CH3C(CH2)(CH3)N* → CH3C(CH3)N* + CH2*", "times": "15/16", "rev-vdW-DF2": [-0.21, 0.54, 8.3, 9.2, 9.9], "r²SCAN+rVV10": [-0.28, 0.55, 8.2, 9.1, 9.8], "optB88-vdW": [-0.18, 0.57, 8.0, 9.0, 9.7], "RPBE": [-0.23, 7.7, 8.7, 9.5], "bonds_at_the_saddle": "C–C 2.11 Å", "log10_prefactor": 14.0}, {"step": "CH3C(CH3)N* → CH3C(CH2)N* + H*", "times": "15/16", "rev-vdW-DF2": [-0.66, 0.54, 8.2, 8.9, 9.5], "r²SCAN+rVV10": [-0.76, 0.51, 8.5, 9.2, 9.7], "optB88-vdW": [-0.56, 0.62, 7.3, 8.2, 8.9], "RPBE": [-0.49, 0.67, 6.8, 7.8, 8.5], "bonds_at_the_saddle": "C–H 1.44 Å", "log10_prefactor": 13.7}, {"step": "CH3C(CH2)N* → CH3C(CH)N* + H*", "times": "15/16", "rev-vdW-DF2": [-0.41, 0.45, 9.5, 10.1, 10.6], "r²SCAN+rVV10": [-0.47, 0.46, 9.3, 10.0, 10.5], "optB88-vdW": [-0.41, 0.48, 9.1, 9.8, 10.4], "RPBE": [-0.39, 0.47, 9.3, 10.0, 10.5], "bonds_at_the_saddle": "C–H 1.56 Å", "log10_prefactor": 14.1}, {"step": "CH3C(CH)N* → CH3CN* + CH*", "times": "15/16", "rev-vdW-DF2": [-0.65, 0.61, 7.2, 8.3, 9.0], "r²SCAN+rVV10": [-0.81, 0.57, 7.7, 8.7, 9.4], "optB88-vdW": [0.69, 6.4, 7.6, 8.5], "RPBE": [-0.64, 0.69, 6.4, 7.5, 8.4], "bonds_at_the_saddle": "C–C 1.95 Å", "log10_prefactor": 13.7}, {"step": "CH3CN* → CH3CN(g)", "times": "15/16", "rev-vdW-DF2": [3.22, 3.22, -16.6, -10.7, -6.6], "r²SCAN+rVV10": [3.49, 3.49, -19.5, -13.1, -8.6], "optB88-vdW": [3.1, 3.1, -15.4, -9.7, -5.7], "RPBE": [2.25, 2.25, -6.2, -2.1, 0.7], "log10_prefactor": 17.6}, {"step": "CH2* → CH* + H*", "times": "15/16", "rev-vdW-DF2": [-0.77, 0.17, 11.3, 11.5, 11.6], "r²SCAN+rVV10": [-0.85, 0.16, 11.4, 11.5, 11.7], "optB88-vdW": [-0.77, 0.2, 11.0, 11.2, 11.4], "RPBE": [-0.75, 0.18, 11.2, 11.4, 11.5], "bonds_at_the_saddle": "C–H 1.51 Å", "log10_prefactor": 13.0}, {"step": "CH* → C* + H*", "times": "15/8", "rev-vdW-DF2": [-0.01, 1.11, 2.3, 4.2, 5.5], "r²SCAN+rVV10": [-0.03, 1.18, 1.5, 3.5, 4.9], "optB88-vdW": [0.04, 1.17, 1.6, 3.6, 5.0], "RPBE": [0.16, 1.24, 0.9, 3.0, 4.5], "bonds_at_the_saddle": "C–H 1.53 Å", "log10_prefactor": 13.9}, {"step": "2 C* → C2*", "times": "15/16", "rev-vdW-DF2": [-0.13, 1.65, -4.3, -1.3, 0.9], "r²SCAN+rVV10": [-0.1, 1.72, -5.0, -1.9, 0.4], "optB88-vdW": [-0.21, -3.5, -0.6, 1.4], "RPBE": [-0.35, 1.39, -1.5, 1.1, 2.8], "bonds_at_the_saddle": "C–C 2.06 Å", "log10_prefactor": 13.2}]}]}, "competing_reactions": {"fastest_steps_of_each_reactant_and_ligand": {"MoO2(acac)2*": [{"step": "MoO2(acac)2* → MoO2(acac)* + acac*", "rev-vdW-DF2": [0.04, 12.0, 12.1, 12.2], "r²SCAN+rVV10": [-1.7, 0.09, 11.5, 11.7, 11.8], "optB88-vdW": [-1.32, 0.04, 12.1, 12.2, 12.3], "RPBE": [-0.49, 0.23, 10.1, 10.5, 10.8], "bonds_at_the_saddle": "Mo–O 2.63 Å", "log10_prefactor": 12.5}, {"step": "MoO2(acac)2* → MoO(acac)2* + O*", "rev-vdW-DF2": [10.6, 10.9, 11.2], "r²SCAN+rVV10": [-1.76, 0.24, 10.1, 10.5, 10.8], "optB88-vdW": [-1.47, 0.2, 10.5, 10.8, 11.1], "RPBE": [-0.64, 0.46, 7.7, 8.5, 9.1], "bonds_at_the_saddle": "Mo–O 2.32 Å", "log10_prefactor": 12.6}, {"step": "MoO2(acac)2* → MoO2(CH3C(O)CC(CH3)O)(acac)* + H*", "values": "as above"}, {"step": "MoO2(acac)2* → MoO2(acac)2(g)", "rev-vdW-DF2": [6.0, 6.0, -42.7, -31.5, -23.7], "r²SCAN+rVV10": [6.67, 6.67, -49.8, -37.4, -28.7], "optB88-vdW": [5.95, 5.95, -42.2, -31.1, -23.3], "RPBE": [2.74, 2.74, -8.0, -2.9, 0.7], "log10_prefactor": 21.3}], "(CH3)3CNH2*": [{"step": "(CH3)3CNH2* → (CH3)3CNH* + H*", "values": "as above"}, {"step": "(CH3)3CNH2* → CH3C(CH2)(CH3)NH2* + H*", "rev-vdW-DF2": [-0.56, 0.64, 6.9, 7.8, 8.5], "r²SCAN+rVV10": [-0.65, 0.66, 6.7, 7.7, 8.3], "optB88-vdW": [-0.47, 0.72, 6.0, 7.1, 7.9], "RPBE": [-0.25, 0.87, 4.5, 5.8, 6.8], "bonds_at_the_saddle": "C–H 1.54 Å", "log10_prefactor": 13.4}, {"step": "(CH3)3CNH2* → (CH3)3CNH2(g)", "rev-vdW-DF2": [1.34, 1.34, 3.3, 5.6, 7.2], "r²SCAN+rVV10": [1.49, 1.49, 1.7, 4.3, 6.1], "optB88-vdW": [1.4, 1.4, 2.7, 5.1, 6.8], "RPBE": [0.36, 0.36, 13.0, 13.1, 13.1], "log10_prefactor": 17.4}], "acac*": [{"step": "acac* → CH3CCHC(CH3)O* + O*", "rev-vdW-DF2": [-1.75, 0.35, 10.2, 10.7, 11.1], "r²SCAN+rVV10": [-1.87, 0.32, 10.5, 11.0, 11.3], "optB88-vdW": [-1.69, 0.42, 9.4, 10.1, 10.6], "RPBE": [0.46, 9.0, 9.7, 10.2], "bonds_at_the_saddle": "C–O 1.85 Å", "log10_prefactor": 13.8}, {"step": "acac* → CH3C(O)CC(CH3)O* + H*", "values": "as above"}, {"step": "acac* → CH3C(CH)O* + CH3CO*", "rev-vdW-DF2": [-0.4, 0.47, 8.3, 9.2, 9.8], "r²SCAN+rVV10": [-0.48, 0.45, 8.5, 9.3, 9.8], "optB88-vdW": [-0.31, 0.49, 8.1, 9.0, 9.6], "RPBE": [-0.47, 0.41, 8.9, 9.7, 10.2], "bonds_at_the_saddle": "C–C 1.96 Å", "log10_prefactor": 13.3}]}, "the_precursor_alone": {"about": "One dose and purge of the precursor on the clean face at 400 °C, in rev-vdW-DF2's simulation.", "gases_given_off_less_taken_up_per_nm2": {"H2(g)": 6.5, "MoO2(acac)2(g)": -0.93, "CO(g)": 0.32}, "left_on_each_nm2": {"O*": 5.2, "C2*": 4.1, "C*": 0.69}, "one_of_its_routes": "MoO2(acac)2(g) → Mo(s) + 7 H2(g) + 5 C2* + 6 O*", "steps": [{"step": "MoO2(acac)2(g) → MoO2(acac)2*", "values": "as above"}, {"step": "MoO2(acac)2* → MoO2(acac)* + acac*", "values": "as above"}, {"step": "MoO2(acac)* → MoO(acac)* + O*", "values": "as above"}, {"step": "MoO(acac)* → MoO* + acac*", "values": "as above"}, {"step": "acac* → CH3C(O)CC(CH3)O* + H*", "times": "2", "values": "as above"}, {"step": "CH3C(O)CC(CH3)O* → CH3CCC(CH3)O* + O*", "times": "2", "values": "as above"}, {"step": "CH3CCC(CH3)O* → CH3CCCCH3* + O*", "times": "2", "rev-vdW-DF2": [-1.42, 0.23, 10.9, 11.2, 11.5], "r²SCAN+rVV10": [-1.5, 0.27, 10.5, 11.0, 11.3], "optB88-vdW": [-1.4, 0.22, 11.0, 11.3, 11.6], "RPBE": [-1.36, 0.24, 10.8, 11.2, 11.5], "bonds_at_the_saddle": "C–O 1.80 Å", "log10_prefactor": 13.3}, {"step": "CH3CCCCH3* → CH3CCCCH2* + H*", "times": "2", "rev-vdW-DF2": [-0.1, 0.6, 7.8, 8.7, 9.3], "r²SCAN+rVV10": [-0.15, 0.62, 7.5, 8.5, 9.1], "optB88-vdW": [-0.08, 0.67, 7.0, 8.0, 8.8], "RPBE": [-0.01, 0.68, 6.9, 8.0, 8.7], "bonds_at_the_saddle": "C–H 1.60 Å", "log10_prefactor": 13.9}, {"step": "CH3CCCCH2* → CH3CCCCH* + H*", "times": "2", "rev-vdW-DF2": [-0.72, 0.41, 9.8, 10.4, 10.7], "r²SCAN+rVV10": [-0.86, 0.34, 10.6, 11.0, 11.2], "optB88-vdW": [-0.63, 0.53, 8.5, 9.3, 9.8], "RPBE": [-0.56, 0.56, 8.2, 9.0, 9.6], "bonds_at_the_saddle": "C–H 1.46 Å", "log10_prefactor": 13.9}, {"step": "CH3CCCCH* → CH2CCCCH* + H*", "times": "2", "rev-vdW-DF2": [0.05, 0.62, 7.6, 8.5, 9.2], "r²SCAN+rVV10": [0.02, 0.64, 7.3, 8.3, 9.0], "optB88-vdW": [0.07, 0.69, 6.9, 7.9, 8.7], "RPBE": [0.15, 0.73, 6.5, 7.6, 8.4], "bonds_at_the_saddle": "C–H 1.58 Å", "log10_prefactor": 14.0}, {"step": "CH2CCCCH* → CHCCCCH* + H*", "times": "2", "rev-vdW-DF2": [-0.5, 0.52, 8.6, 9.3, 9.8], "r²SCAN+rVV10": [-0.64, 0.45, 9.3, 9.9, 10.3], "optB88-vdW": [-0.39, 0.67, 7.0, 8.0, 8.7], "RPBE": [-0.34, 0.69, 6.8, 7.8, 8.5], "bonds_at_the_saddle": "C–H 1.46 Å", "log10_prefactor": 13.8}, {"step": "CHCCCCH* → CHCCC* + CH*", "times": "2", "rev-vdW-DF2": [-0.7, 0.53, 8.0, 9.0, 9.6], "r²SCAN+rVV10": [-0.81, 0.53, 8.1, 9.0, 9.7], "optB88-vdW": [-0.76, 0.51, 8.2, 9.1, 9.7], "RPBE": [-0.75, 0.52, 8.1, 9.0, 9.7], "bonds_at_the_saddle": "C–C 1.97 Å", "log10_prefactor": 13.6}, {"step": "CHCCC* → CHC* + C2*", "times": "2", "rev-vdW-DF2": [-0.93, 0.56, 7.3, 8.3, 9.0], "r²SCAN+rVV10": [-1.02, 0.61, 6.8, 7.9, 8.7], "optB88-vdW": [-0.99, 0.56, 7.4, 8.4, 9.1], "RPBE": [-0.98, 0.57, 7.2, 8.2, 9.0], "bonds_at_the_saddle": "C–C 1.91 Å", "log10_prefactor": 13.3}, {"step": "CHC* → C2* + H*", "times": "2", "rev-vdW-DF2": [-0.15, 1.0, 3.8, 5.5, 6.6], "r²SCAN+rVV10": [-0.21, 1.02, 3.6, 5.3, 6.5], "optB88-vdW": [-0.14, 1.05, 3.3, 5.1, 6.3], "RPBE": [-0.1, 1.05, 3.3, 5.0, 6.3], "bonds_at_the_saddle": "C–H 1.39 Å", "log10_prefactor": 14.3}, {"step": "MoO* → Mo(s) + O*, as at a kink, with no saddle by assumption", "values": "as above"}, {"step": "CH* → C* + H*", "times": "2", "values": "as above"}, {"step": "2 C* → C2*", "values": "as above"}, {"step": "2 H* → H2*, with no saddle by assumption", "times": "7", "note": "Many starts of H2* fell apart as they relaxed on the learned potential PET-MAD, so the simulation lets it split and rejoin with no saddle, beside any path that has one. DFT didn't test that.", "reaction_energy_eV": {"rev-vdW-DF2": 1.01, "r²SCAN+rVV10": 1.13, "optB88-vdW": 0.99, "RPBE": 0.95}}, {"step": "H2* → H2(g)", "times": "7", "rev-vdW-DF2": [0.4, 0.4, 10.5, 11.1, 11.6], "r²SCAN+rVV10": [0.49, 0.49, 9.5, 10.3, 10.9], "optB88-vdW": [0.35, 0.35, 11.0, 11.6, 11.9], "RPBE": [0.21, 0.21, 12.6, 12.8, 13.0], "log10_prefactor": 14.7}]}, "by_thermodynamics": {"about": "Each reactant's most favourable overall reaction by itself or with the film, whatever its rate, among the calculated solids and this network's gases, by rev-vdW-DF2's free energy at 300 °C.", "MoO2(acac)2": {"reaction": "22 Mo(s) + MoO2(acac)2(g) → 10 Mo2C(s) + 3 MoO2(s) + 7 H2(g)", "electronic energy, and free energy at 200, 300 and 400 °C with each gas at 1 bar, in eV": {"rev-vdW-DF2": [-9.83, -14.19, -14.71, -15.26], "r²SCAN+rVV10": [-9.15, -13.51, -14.02, -14.58], "optB88-vdW": [-9.86, -14.22, -14.74, -15.29], "RPBE": [-4.79, -9.15, -9.66, -10.22]}, "agreement": "The functionals agree on the sign at 300 °C, where they differ by up to 5.08 eV, or 38% of its mean size."}, "(CH3)3CNH2": {"reaction": "10 Mo(s) + (CH3)3CNH2(g) → 4 Mo2C(s) + Mo2N(s) + 11/2 H2(g)", "electronic energy, and free energy at 200, 300 and 400 °C with each gas at 1 bar, in eV": {"rev-vdW-DF2": [-1.01, -4.74, -5.25, -5.78], "r²SCAN+rVV10": [-0.18, -3.91, -4.42, -4.95], "optB88-vdW": [-0.9, -4.63, -5.13, -5.66], "RPBE": [-3.14, -3.65, -4.18]}}}, "decomposition_in_the_gas": {"method": "Single points in Gaussian bases in our DFT code, on PBE0-D3(BJ) structures, for the single steps that a search with the learned potential OrbMol-v2 found likeliest. Saddles have transition-state theory's rates, and bonds that break without one a ceiling, from rejoining at every collision. The rates are for 10 Pa of the vapour in 100 Pa of N2, and are forward ones alone, so less is lost where the products rejoin. Surfaces, chains and routes of several steps aren't counted, and can be far faster. Against 5 measured rates of silanes' and aluminium alkyls' eliminations at high pressure, the rates were off by a mean factor of 18.1 in ωB97M-V, 19.8 in PBE0-D3(BJ) and 86.0 in r²SCAN-D4. As free-energy barriers, in ωB97M-V, 8 differences between them of over 0.2 eV (0.68 on average) were 29% off, and 100% had the right sign. So ωB97M-V missed our pass mark (tenfold, with differences under 50% off and 85% right in sign). No transition metal's rate was checked, nor the slowing at low pressure. These rates aren't in the simulation.", "MoO2(acac)2": {"fastest_at_400_°C": "MoO2(acac)2 → MoO2(CH3C(O)CHC(CH2)O) + Hacac", "log10 of the calculated channels' forward rate per second at 200, 300 and 400 °C": {"ωB97M-V": [-7.6, -4.1, -1.4], "PBE0-D3(BJ)": [-6.2, -2.9, -0.6], "r²SCAN-D4": [-5.9, -2.7, -0.4], "ωB97M(2)": [-8.1, -4.5, -2.0], "CCSD(T)": [-8.0, -4.4, -1.9]}}, "(CH3)3CNH2": {"fastest_at_400_°C": "(CH3)3CNH2 → CH3C(CH3)NH2 + CH3", "log10 of a ceiling on the calculated channels' forward rate per second at 200, 300 and 400 °C": {"ωB97M-V": [-17.9, -11.6, -7.0], "PBE0-D3(BJ)": [-16.1, -9.9, -5.6], "r²SCAN-D4": [-13.8, -7.9, -3.9], "ωB97M(2)": [-18.6, -12.3, -7.6], "CCSD(T)": [-18.3, -11.8, -7.1]}}}}, "simulated_growth": {"about": "Simulated every 25 °C. Growth is the metal's atoms a nm² in the last cycle, and counts from 0.15. It's unlimited, as in chemical vapour deposition, if it's over 30 or if a dose of the precursor by itself still deposits over a quarter as much after 200 to 1,900 s of it, on the shared steps, which lack any traps or routes that this cycle's add. That deposit may then still be changing, by tenfold or more. What one reactant deposits otherwise is named at about that share, and etching is a net loss of the metal. Such rates assume an endless supply of gas. Self-limited growth needn't be saturated, since the cycle may clear the residues that stop a reactant by itself. A window is where growth is self-limited, the metal's share of the deposit is within 9 at.% of the film's, the precursor doesn't go on depositing with its residues, and no foreign solid is named. One is named only if it's favoured at the end of every dose (in unlimited growth, of the precursor's), among the elements and the incomplete set of compounds, nearly all binary, that were calculated. The face also has to hold over one atom a nm² of each of its foreign elements, even if only in whole ligands, so a solid may be favoured within a window too. Of several, the one that gains most for each of its atoms is named, though another may be more stable. All four functionals put every checked deposition from a halide, a carbonyl or RuO4 too far uphill, by about half of its enthalpy's mean size, so a lack of growth, or etching, may be false even where they agree.", "doubt": "The precursor's carbon has no sink in the model's main runs, so any that stays shuts the face, and limits the growth by assumption. A lack of deposition by the precursor alone, or a window's upper end, is therefore no sign that it's stable. In the other limit, if its carbon can also become graphite with no barrier, which may be too easy, the precursor alone first goes on depositing at 625 °C in rev-vdW-DF2. Only bare C atoms and chains become graphite, so any other fragments can jam the face, and delay that by over 100 K.", "rev-vdW-DF2": {"outcomes": {"50 to 650 °C": "no growth of Mo, with solid C favoured"}, "°C": [100, 150, 200, 250, 300, 350, 400], "Mo in a cycle": [0, 0, 0, 0, 0, 0, 0.0054], "Mo from the precursor alone, with no sink for its carbon": [0, 0, 0, 0, 0, 0, 0], "Mo from the precursor alone, if its residues can form solids, and its carbon graphite, with no barrier": [0, 0, 0.011, 0, 0, 0, 0], "still_changing_in_the_last_cycle": "450 °C", "C left in broken ligands by its first dose": [5.0, 6.1, 9.4, 9.3, 9.2, 9.0, 9.0], "at_400_°C_where_the_cycles_give_no_growth": {"left_on_each_nm2": {"C2*": 4.7, "O*": 4.1, "C*": 0.74}, "most_limiting_step": "The face is still slowly filling with C, of which the doses remove less than they bring."}}, "r²SCAN+rVV10": {"outcomes": {"50 to 650 °C": "no growth of Mo, with solid C favoured"}, "°C": [100, 150, 200, 250, 300, 350, 400], "Mo in a cycle": [0, 0, 0, 0, 0, 0, 0], "Mo from the precursor alone, with no sink for its carbon": [0, 0, 0, 0, 0, 0, 0], "Mo from the precursor alone, if its residues can form solids, and its carbon graphite, with no barrier": [0, 0.014, 0.014, 0, 0, 0, 0], "still_changing_in_the_last_cycle": "500 °C", "C left in broken ligands by its first dose": [5.1, 5.8, 9.4, 9.3, 9.3, 9.1, 9.0], "at_400_°C_where_the_cycles_give_no_growth": {"left_on_each_nm2": {"O*": 5.2, "C2*": 4.4, "C*": 0.31}, "most_limiting_step": "The face is still slowly filling with C, of which the doses remove less than they bring."}}, "optB88-vdW": {"outcomes": {"50 to 650 °C": "no growth of Mo, with solid C favoured"}, "°C": [100, 150, 200, 250, 300, 350, 400], "Mo in a cycle": [0, 0, 0, 0, 0, 0, 0.0051], "Mo from the precursor alone, with no sink for its carbon": [0, 0, 0, 0, 0, 0, 0], "Mo from the precursor alone, if its residues can form solids, and its carbon graphite, with no barrier": [0, 0.0066, 0, 0, 0, 0], "still_changing_in_the_last_cycle": "450 °C", "C left in broken ligands by its first dose": [5.7, 9.7, 9.6, 9.3, 9.1, 8.8, 8.9], "at_400_°C_where_the_cycles_give_no_growth": {"left_on_each_nm2": {"C2*": 4.5, "O*": 4.2, "C*": 0.9}, "most_limiting_step": "The face is still slowly filling with C, of which the doses remove less than they bring."}}, "RPBE": {"outcomes": {"50 to 225 °C": "no growth of Mo, with solid C favoured", "250 to 650 °C": "no growth of Mo, with solid Mo2C favoured"}, "°C": [100, 150, 200, 250, 300, 350, 400], "Mo in a cycle": [0, 0, 0, 0, 0, 0, 0], "Mo from the precursor alone, with no sink for its carbon": [0, 0, 0, 0, 0, 0, 0], "Mo from the precursor alone, if its residues can form solids, and its carbon graphite, with no barrier": [0, 0, 0, 0, 0, 0, 0], "still_changing_in_the_last_cycle": "525 °C", "C left in broken ligands by its first dose": [5.4, 7.1, 6.7, 5.6, 4.7, 4.5, 4.4], "at_400_°C_where_the_cycles_give_no_growth": {"left_on_each_nm2": {"O*": 2.8, "C2*": 2.2, "C*": 0.42}, "most_limiting_step": "C2* + O* → CCO*, in the dose and purge of (CH3)3CNH2. Its barrier on the bare face is 2.70 eV. Made ten times faster both ways, it raises the growth a few cycles later from 0.0002 to 0.00049, the most of 1 tried that pile up no residue. Over the last 20 of 200 more cycles the mean growth is 0.00056 with that haste, and 0.0002 without."}}, "rev-vdW-DF2, if every adsorbate crowds every other": {"50 °C": "no growth of Mo, with solid C favoured", "75 °C": "no growth of Mo, with solid MoC favoured", "100 to 650 °C": "no growth of Mo, with solid C favoured"}}, "one_simulated_cycle": {"about": "Cycle 100 of rev-vdW-DF2's simulation at 400 °C, on each nm². Only the largest amounts are given.", "doses": [{"dose": "MoO2(acac)2", "gases_given_off_less_taken_up": {"H2(g)": 0.038, "CO(g)": 0.019, "MoO2(acac)2(g)": -0.0054}, "left_after_its_purge": {"C2*": 4.7, "O*": 4.1, "C*": 0.73}}, {"dose": "(CH3)3CNH2", "gases_given_off_less_taken_up": {"CO(g)": 0.024}, "left_after_its_purge": {"C2*": 4.7, "O*": 4.1, "C*": 0.74}}], "atoms_still_piling_up_in_each_cycle": {"C": 0.011}}, "simulated_window_up_to_400_°C": {"rev-vdW-DF2": "none", "r²SCAN+rVV10": "none", "optB88-vdW": "none", "RPBE": "none", "agreement": "No functional has one.", "rev-vdW-DF2, if every adsorbate crowds every other": "none"}}